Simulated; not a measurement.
{"formula": "Sr3Al2SnO9", "space_group": "P-3m1", "property": "phonon spectrum", "method": {"name": "harmonic phonons by finite displacements in r²SCAN", "program": "The DFT code for the forces and phonopy 4.13 for the interpolation, with our own scripts for the force constants and sums", "known_error": "In our tests on crystals that r²SCAN makes magnetic metals, the highest optical frequency at Γ, without any longitudinal shift, was typically 4% from the measured one and at worst 19% (12 crystals), but it gave a stable ferromagnet (hcp Co) a large imaginary mode in two programs."}, "notes": ["The force constants are from frozen waves at 4 distinct wavevectors, on a superlattice that is at least 10 Å across.", "The electrons are smeared by 0.15 eV, which weakens any anomaly that comes from the Fermi surface.", "The sums over the modes are given whether or not the crystal survives to each temperature, and leave out anharmonicity, thermal expansion, the electrons' part and the spins' part.", "The k-points can move a metal's low modes far: in our tests a denser mesh raised one by half in one metal, and made a large imaginary one real in another.", "The spectrum is that of this magnetic state, and weak moments that the real metal lacks could hide an instability.", "An instability that the Fermi surface causes between the calculated wavevectors could be missed, as could a weak one to a uniform strain.", "The Debye temperature is that of a Debye spectrum with the same mean frequency, and can lie far from the usual one, which rests on the sound waves.", "The dispersion's lines are in the reciprocal axes of the conventional cell, and run from Γ up to the wave that doubles the primitive cell. A point with * is interpolated, which is least sure for the lowest branches, and can make a real mode imaginary.", "The values leave out spin–orbit coupling.", "The remaining notes are on the crystal's structure and ground state.", "r²SCAN can give a metal moments that are too large, or that the real one lacks, and can choose the wrong order."], "caution": "Some of these results are doubtful; see the notes after them.", "values": {"has_imaginary_modes": false, "highest_frequency_cm-1": 785, "optical_frequencies_at_gamma_cm-1": [90, 116, 126, 126, 128, 131, 131, 148, 148, 155, 155, 165, 166, 184, 184, 248, 248, 260, 280, 280, 293, 311, 311, 326, 366, 366, 371, 385, 385, 393, 412, 412, 429, 485, 485, 571, 571, 600, 665, 665, 718, 778], "frequencies_at_zone_boundary_cm-1": {"A": [80, 80, 90, 90, 101, 107, 110, 110, 116, 144, 144, 148, 165, 165, 178, 194, 199, 199, 255, 255, 260, 283, 291, 291, 309, 314, 314, 328, 328, 349, 389, 393, 393, 421, 421, 424, 473, 473, 602, 608, 608, 645, 645, 705, 785], "M": [92, 101, 104, 106, 118, 119, 121, 125, 127, 129, 160, 179, 196, 201, 202, 215, 219, 227, 252, 259, 259, 276, 289, 304, 307, 327, 332, 333, 341, 357, 366, 379, 380, 387, 389, 439, 447, 508, 545, 599, 646, 646, 652, 699, 745], "L": [104, 109, 110, 110, 111, 115, 119, 129, 131, 145, 160, 164, 175, 186, 192, 209, 217, 234, 248, 261, 271, 284, 286, 304, 306, 323, 344, 350, 354, 366, 367, 370, 381, 384, 393, 429, 472, 498, 554, 571, 617, 655, 660, 701, 751]}, "dispersion_cm-1": {"(ζ, 0, 0)": {"ζ = 0": [0, 0, 0, 90, 117, 126, 126, 128, 131, 131, 148, 148, 155, 155, 165, 166, 184, 184, 248, 248, 260, 280, 280, 293, 311, 311, 326, 365, 365, 371, 385, 385, 393, 412, 412, 429, 485, 485, 571, 571, 600, 665, 665, 718, 778], "ζ = 1/4*": [65, 65, 101, 106, 117, 118, 129, 131, 131, 132, 147, 159, 170, 177, 180, 193, 207, 208, 249, 249, 257, 263, 288, 290, 318, 329, 331, 346, 350, 363, 380, 381, 390, 396, 414, 435, 460, 486, 577, 584, 600, 657, 672, 704, 764], "ζ = 1/2": [92, 101, 104, 106, 118, 119, 121, 125, 127, 129, 160, 179, 196, 201, 202, 215, 219, 227, 252, 259, 259, 276, 289, 304, 307, 327, 332, 333, 341, 357, 366, 379, 380, 387, 389, 439, 447, 508, 545, 599, 646, 646, 652, 699, 745]}, "(ζ, ζ, 0)": {"ζ = 0": [0, 0, 0, 90, 117, 126, 126, 128, 131, 131, 148, 148, 155, 155, 165, 166, 184, 184, 248, 248, 260, 280, 280, 293, 311, 311, 326, 365, 365, 371, 385, 385, 393, 412, 412, 429, 485, 485, 571, 571, 600, 665, 665, 718, 778], "ζ = 1/3*": [98, 98, 106, 112, 112, 113, 124, 124, 132, 168, 168, 171, 186, 186, 194, 206, 251, 251, 261, 261, 268, 281, 281, 286, 287, 312, 312, 339, 361, 361, 371, 371, 379, 406, 406, 417, 463, 511, 511, 616, 616, 662, 678, 678, 741], "ζ = 1/2": [92, 101, 104, 106, 118, 119, 121, 125, 127, 129, 160, 179, 196, 201, 202, 215, 219, 227, 252, 259, 259, 276, 289, 304, 307, 327, 332, 333, 341, 357, 366, 379, 380, 387, 389, 439, 447, 508, 545, 599, 646, 646, 652, 699, 745]}, "(0, 0, ζ)": {"ζ = 0": [0, 0, 0, 90, 117, 126, 126, 128, 131, 131, 148, 148, 155, 155, 165, 166, 184, 184, 248, 248, 260, 280, 280, 293, 311, 311, 326, 365, 365, 371, 385, 385, 393, 412, 412, 429, 485, 485, 571, 571, 600, 665, 665, 718, 778], "ζ = 1/4*": [46, 46, 81, 95, 111, 111, 113, 123, 123, 138, 141, 141, 160, 160, 168, 180, 197, 197, 251, 251, 260, 285, 285, 288, 311, 311, 321, 347, 347, 360, 390, 391, 391, 417, 417, 427, 479, 479, 587, 587, 601, 658, 658, 711, 782], "ζ = 1/2": [80, 80, 90, 90, 101, 107, 110, 110, 116, 144, 144, 148, 165, 165, 178, 194, 199, 199, 255, 255, 260, 283, 291, 291, 309, 314, 314, 328, 328, 349, 389, 393, 393, 421, 421, 424, 473, 473, 602, 608, 608, 645, 645, 705, 785]}}, "density_of_states": {"bin_width_cm-1": 40, "percent_of_modes": [0, 1, 12, 11, 10, 6, 8, 7, 9, 11, 4, 2, 2, 1, 3, 2, 4, 2, 1, 1]}, "mean_frequency_cm-1": 314, "mean_frequency_by_element_cm-1": {"Sr": 124, "Al": 355, "Sn": 215, "O": 380}, "debye_temperature_of_the_mean_frequency_K": 603, "widest_gap_cm-1": 23, "branch_groups": [{"branches": 44, "range_cm-1": [0, 718], "kinetic_energy_percent": {"O": 59, "Sr": 20, "Al": 14}}, {"branches": 1, "range_cm-1": [741, 785], "kinetic_energy_percent": {"O": 97}}], "zero_point_energy_meV_per_atom": 58.5, "vibrational_free_energy_meV_per_atom": {"50 K": 58, "100 K": 57, "200 K": 47, "298 K": 28, "600 K": -66, "1000 K": -247}, "vibrational_entropy_J_per_K_mol_atoms": {"50 K": 1.2, "100 K": 5.3, "200 K": 14.2, "298 K": 21.6, "600 K": 37.1, "1000 K": 49.3}, "isochoric_heat_capacity_J_per_K_mol_atoms": {"50 K": 3.2, "100 K": 9.1, "200 K": 16.6, "298 K": 20.1, "600 K": 23.5, "1000 K": 24.4}, "isochoric_specific_heat_at_298_K_J_per_g_K": 0.521, "mean_on_site_force_constant_N_per_m": {"Sr": 84, "Al": 216, "Sn": 403, "O": 167}, "rms_displacement_along_one_axis_at_298_K_Å": {"Sr": 0.081, "Al": 0.062, "Sn": 0.052, "O": 0.088}, "rms_displacement_along_one_axis_at_0_K_Å": {"Sr": 0.041, "Al": 0.044, "Sn": 0.028, "O": 0.06}, "rms_displacement_by_axis_at_298_K_Å": {"Sr": {"c": 0.081, "perpendicular to c": 0.081}, "Al": {"c": 0.061, "perpendicular to c": 0.062}, "Sn": {"c": 0.051, "perpendicular to c": 0.052}, "O": {"c": 0.089, "perpendicular to c": 0.088}}}, "structure": {"cell": {"a": 5.5, "c": 6.739}, "sites": [["Sr", "1a", 0, 0, 0], ["Sr", "2d", "1/3", "2/3", 0.3286], ["Al", "2d", "1/3", "2/3", 0.8381], ["Sn", "1b", 0, 0, 0.5], ["O", "3e", 0.5, 0, 0], ["O", "6i", 0.1723, 0.8277, 0.6769]], "relaxed_in": "r²SCAN", "starting_structure": "a calculated one from the Alexandria database"}, "ground_state": {"method": "r²SCAN", "program": "dft", "energy_above_hull_meV_per_atom": 90, "magnetic_order": "ferromagnetic"}, "notes_on_the_results": {"notes": ["The zone's boundary is listed only where a wave doubles the cell. The softest mode there has 57% of its kinetic energy on Sr, 24% on Sn and 15% on O, and moves the atoms mostly perpendicular to c. Sr moves furthest.", "It's calculated as a metal, without LO–TO splitting, so if the real crystal has a gap, the top of each band of modes may be too low.", "The forces are those of its calculated ferromagnetic order at 0 K.", "The remaining notes are on the crystal's structure and ground state.", "The ground state's Fermi level lies about 0.6 eV below a gap of about 4.3 eV, with 2 holes between them for every 15 atoms. The crystal's carriers and moments are those of holes in its anions' p bands. A functional without exact exchange spreads such holes too far, and so can a hybrid on the same symmetric structure. A real crystal would probably trap them, on single anions or in bonds between two, and not be a magnetic metal."]}, "run_times": {"this_property": ["r²SCAN single point, 57 runs (spin-polarised): from 15 s (15 atoms, 288 k-points) to 5.6 min (30 atoms, 144 k-points) on 16 vCPUs (Intel Xeon), summing to 90 min.", "phonopy, phonon spectrum and thermal properties from given force constants (15 atoms): 3 s on 4 vCPUs (Intel Xeon).", "phonopy, phonon density of states from given force constants (15 atoms): 2 s on 4 vCPUs (Intel Xeon).", "phonopy, phonon dispersion from given force constants (15 atoms): 1 s on 4 vCPUs (Intel Xeon).", "Together these used 24 vCPU-hours."]}}